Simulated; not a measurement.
{"material": "amorphous Si₇₂Ba₂₈ oxynitride with 40% N", "nominal_atomic_percent": {"Ba": 11.51, "N": 23.56, "O": 35.34, "Si": 29.59}, "how_its_cells_were_made": "The learned potential PET-MAD-S 1.6 cooled 6 melts of about 102 atoms (starting temperature 3900 to 4400 K) at 86 to 97 K/ps, with its pressure corrected to DFT's, to 45% of their starting temperature, and then to 300 K in a few ps. VASP, in r²SCAN+rVV10 without spin, then relaxed each glass's atoms and volume at 0 K. Springs kept the hot anions from pairing. So fast a quench leaves more disorder than a real glass has, and the composition may really crystallise or unmix.", "cell": "Number 1 of 6. One cell's values scatter about the glass's.", "atoms_in_the_cell": {"Ba": 12, "N": 24, "O": 36, "Si": 30}, "structure": {"method": "A learned potential's quench, last relaxed in r²SCAN+rVV10 by our DFT code.", "cubic_cell_side_angstrom": 11.467, "positions_angstrom": {"Ba": [[11.22, 0.37, 3.68], [6.03, 4.04, 1.57], [4.01, 0.54, 3.06], [7.6, 9.43, 5.37], [8.45, 4.98, 4.63], [4.58, 6.02, 6.96], [5.08, 0.84, 7.48], [2.21, 9.71, 10.11], [8.34, 1.91, 0.18], [9.56, 1.41, 7.77], [0.51, 6.45, 8.39], [1.7, 3.57, 5.76]], "N": [[4.99, 11.32, 9.86], [2.26, 3.55, 0.85], [1.21, 8.24, 4.2], [9.16, 7.55, 0.87], [9.31, 6.61, 9.58], [0.67, 3.1, 8.31], [3.38, 2.26, 9.37], [4.3, 5.62, 2.25], [8.13, 4.93, 0.14], [3.29, 8.1, 2.8], [0.56, 4.05, 3.31], [0.09, 7.54, 10.79], [2.96, 5.8, 4.74], [0.78, 1.96, 10.59], [2.27, 6.46, 0.63], [7.01, 9.37, 9.44], [8.11, 0.12, 9.74], [7.32, 7.4, 7.4], [5.37, 2.51, 10.96], [6.63, 11.04, 0.6], [3.23, 3.23, 3.45], [3.08, 0.73, 0.3], [3.81, 5.02, 10.43], [7.97, 4.78, 8.64]], "O": [[0.2, 6.67, 2.07], [7.05, 0.01, 3.26], [9.15, 10.41, 1.72], [1.92, 10.64, 3.14], [9.64, 9.29, 10.23], [1.25, 1.73, 2.05], [7.46, 9.01, 2.6], [1.85, 0.99, 5.59], [10.02, 3.76, 10.07], [7.53, 6.11, 2.59], [2.83, 10.27, 6.89], [9.65, 5.98, 6.87], [1.17, 8.89, 1.33], [8.19, 2.42, 3.04], [10.8, 6.26, 4.37], [6.25, 1.96, 4.82], [10.0, 8.61, 3.4], [6.66, 4.13, 6.39], [9.77, 5.06, 2.23], [5.03, 8.84, 7.58], [5.1, 10.42, 5.48], [3.61, 8.15, 5.57], [8.68, 0.75, 5.18], [0.38, 8.94, 8.17], [4.49, 7.53, 0.19], [7.24, 2.18, 7.96], [0.08, 10.85, 6.45], [3.0, 7.35, 9.27], [5.55, 6.96, 9.37], [4.26, 3.06, 6.26], [5.39, 4.01, 8.61], [10.46, 8.54, 5.85], [0.96, 4.78, 10.44], [1.62, 0.48, 8.29], [5.4, 4.5, 4.31], [9.36, 10.03, 7.73]], "Si": [[7.43, 10.56, 1.92], [0.85, 7.35, 0.75], [2.77, 7.4, 4.34], [3.84, 4.83, 3.63], [9.04, 8.75, 2.07], [9.91, 7.76, 10.74], [5.56, 3.33, 5.41], [6.29, 8.16, 8.51], [8.6, 5.94, 1.41], [6.54, 10.86, 10.36], [1.88, 1.88, 0.48], [8.53, 6.33, 7.97], [1.82, 3.3, 2.51], [1.87, 9.1, 2.8], [7.65, 1.34, 4.08], [4.16, 6.75, 10.22], [1.63, 11.39, 6.73], [8.82, 5.02, 10.11], [11.19, 5.41, 2.94], [1.72, 1.95, 9.05], [3.68, 6.95, 1.54], [10.84, 9.51, 7.13], [4.3, 1.17, 10.66], [0.15, 3.46, 9.9], [4.15, 9.46, 6.33], [6.87, 3.71, 8.0], [2.34, 4.93, 11.38], [11.05, 7.87, 4.45], [4.5, 3.51, 9.9], [8.58, 10.05, 9.28]]}}, "density": {"method": "The volume that VASP's r²SCAN+rVV10 gave after the learned potential's quench.", "known_error": "It was 4% from the measured density (root mean square) in 45 oxide glasses and dense films.", "g_per_cm3": 3.75}, "thermal_conductivity": {"method": "Calculated by the harmonic theory of Allen and Feldman, in r²SCAN+rVV10 without spin, by our plane-wave PAW DFT code. That relaxed the cell's atoms again at its volume, to 0.003 eV/Å, and found its force constants by perturbation theory, at 500 eV and Γ. They were interpolated to 4×4×4 wavevectors, with the long-ranged forces of the Born charges. A mode's diffusivity sums its couplings to the others by the heat flux, and we gave that sum's delta function a Gaussian's standard deviation of 1.4 meV, which is four spacings of the lower half of the modes. The modes have Bose–Einstein statistics, and the structure is frozen at every temperature. Anharmonicity, the long free paths of sound waves, any electrons' heat and a film's interfaces are left out.", "known_error": "It usually reads low, and it failed its check on films. For about 55 bulk oxide glasses at room temperature, it gave a median 0.8 of the measured value, and 0.65 to 1.1 for eight in ten. About a quarter of those were measured as diffusivities, which we multiplied by our own heat capacities. For 19 oxide and nitride films the median was 0.8 too, but that range was 0.5 to 1.6, and it predicted the changes between one laboratory's films no better than assuming none. In–Zn and In–Ga–Zn oxides read 0.45 to 0.75, and no oxide of Hf or Zr could be checked. Other temperatures are nearly unchecked, and the cold values can be much lower still, as Si₃N₄'s was at 100 K.", "at_300_k_w_per_m_k": 0.676, "along_x_y_and_z_at_300_k_w_per_m_k": [0.66, 0.642, 0.727], "by_temperature_w_per_m_k": {"100 K": 0.324, "150 K": 0.458, "200 K": 0.555, "250 K": 0.625, "300 K": 0.676, "400 K": 0.745, "500 K": 0.787, "600 K": 0.814}}, "dielectric_response": {"method": "Perturbation theory in r²SCAN+rVV10 by our DFT code, on a shifted 2×2×2 mesh, with the ions' part from the harmonic modes at Γ. One soft mode can dominate that part in a cell.", "known_error": "These weren't themselves checked against measurements. In 356 oxide cells both constants were a median 2% above those of a method in VASP, whose static constant erred by about 25% against measured oxides. That one was 1.6 to 1.8 times too high for five of nine films with much La or Zr, and only 0.4 to 0.6 of the four highest measured constants, those of Nb₂O₅, SrTa₂O₆, LaLuO₃ and a bismuth borate.", "electronic_dielectric_constant": 3.19, "static_dielectric_constant": 10.8, "mean_born_charges_e": {"Ba": 2.67, "N": -2.26, "O": -1.93, "Si": 3.06}}, "run_times": ["r²SCAN+rVV10 relaxation, perturbation theory with a field and Allen–Feldman sums in our DFT code (102 atoms): 460 s on 16 vCPUs (AMD EPYC)."]}